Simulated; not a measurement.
{"formula": "SrPt2Ge2", "space_group": "P4/nmm", "property": "electron–phonon coupling and superconductivity", "method": {"name": "An attempt at harmonic phonons and their coupling to the electrons by linear response in r²SCAN, without spin–orbit coupling", "program": "dft", "known_error": "In our tests, several metals that have been made had an imaginary phonon in PBEsol, and of the 48 that didn't, three had one in r²SCAN."}, "values": {"electron_phonon_coupling_lambda": null, "superconducting_temperature_K": null}, "structure": {"origin_choice": 2, "cell": {"a": 4.426, "c": 10.052}, "sites": [["Sr", "2c", 0.25, 0.25, 0.2533], ["Pt", "2a", 0.75, 0.25, 0], ["Pt", "2c", 0.25, 0.25, 0.6226], ["Ge", "2b", 0.75, 0.25, 0.5], ["Ge", "2c", 0.25, 0.25, 0.8751]], "relaxed_in": "r²SCAN", "starting_structure": "a calculated one from the Materials Cloud three-dimensional crystals database, as copied in the data set Massive Atomic Diversity"}, "ground_state": {"method": "r²SCAN", "program": "dft", "energy_above_hull_meV_per_atom": 9, "magnetic_order": "none"}, "notes_on_the_results": {"notes": ["No value is given. In r²SCAN it has an imaginary harmonic phonon, of 4.7i meV at q = (0.5, 0, 0) in the reciprocal axes of the cell that is given. The crystal may distort, or be held by its atoms' own motion, or the functional may be wrong. A mode this small can also come from too few k-points. Over the two modes of that frequency, Pt has 65% of the atoms' mean square displacement and Ge 34%. That displacement is 100% in the plane of a and b. Of the mean square motion between Pt and its nearest neighbours (Ge), 4% is along the bonds and the rest across them. Spin–orbit coupling is left out, which may matter with Pt.", "The remaining notes are on the crystal's structure and ground state.", "The crystal lies 9 meV per atom above another structure of this formula, one built by analogy with a form of CaPt₂Ge₂, in space group P2_1/c."]}, "run_times": {"this_property": ["r²SCAN single point, 2 runs (10 atoms): 7 s (75 k-points) and 19 s (432 k-points) on 4 vCPUs (AMD EPYC).", "r²SCAN relaxation (10 atoms, 196 k-points, 4 steps): 20 s on 4 vCPUs (AMD EPYC).", "r²SCAN DFPT electron–phonon coupling with its ground state, Boltzmann resistivity and Eliashberg equations, stopped early after an imaginary phonon (10 atoms, 216 k-points, 8-point q-mesh): 94 s on 60 vCPUs (AMD EPYC).", "Together these used 97 vCPU-minutes."]}}